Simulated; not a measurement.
{"formula": "K2Cr(CO3)(PO4)", "space_group": "P2_1/m", "property": "magnetic ground state among collinear orders", "method": {"name": "r²SCAN+U (U = 1 eV on Cr)", "program": "dft", "known_error": "On oxides and halides with a U in our tests, it told rightly whether a magnet has a net moment or is an antiferromagnet in 158 of 184, missed measured ordered moments by 0.3 μB on average, and gave an order to 10 of 11 that really have none. Its competing phases and elements may have used any of our builds. Put on one zero, their energies agreed within 0.13 meV per atom in nine of ten, but about one magnetic run in fifty ended in another state."}, "notes": ["The moments are spins alone, and a site's is that within a sphere whose radius is about 0.4 of its atom's shortest bond.", "In our tests on oxides, the gap in r²SCAN with a U missed measured ones by 0.5 eV on average, and was about as often too wide as too narrow."], "caution": "Some of these results are doubtful; see the notes after them.", "structure": {"cell": {"a": 5.49, "b": 6.593, "c": 9.627, "beta": 91.24}, "sites": [["K", "4f", 0.2506, 0.0275, 0.2572], ["Cr", "2e", 0.2226, 0.25, 0.8576], ["C", "2e", 0.2635, 0.25, 0.6076], ["P", "2e", 0.7241, 0.25, 0.0667], ["O", "2e", 0.0552, 0.25, 0.6708], ["O", "2e", 0.288, 0.25, 0.4808], ["O", "2e", 0.4461, 0.25, 0.6984], ["O", "2e", 0.451, 0.25, 0.0213], ["O", "2e", 0.8886, 0.25, 0.9392], ["O", "4f", 0.2247, 0.5596, 0.8439]], "relaxed_in": "r²SCAN+U (U = 1 eV on Cr)", "starting_structure": "a calculated one from the Materials Project"}, "values": {"magnetic_order": "antiferromagnetic", "kind_of_order_is_decided_in_this_method": true, "net_moment_μB_per_formula_unit": 0.0, "site_moments_μB": {"Cr": [2.46, -2.46]}, "list_of_orders": [{"order": "spins opposed in half of the Cr–Cr pairs at 4.97 Å, half at 5.23 Å, none at 5.49 Å and half at 7.97 Å", "energy_meV_per_magnetic_atom": -1.6}, {"order": "the ground state's order (spins opposed in all of the Cr–Cr pairs at 4.97 Å, all at 5.23 Å, none at 5.49 Å and all at 7.97 Å)", "energy_meV_per_magnetic_atom": -1.5}, {"order": "spins opposed in all of the Cr–Cr pairs at 4.97 Å, all at 5.23 Å, none at 5.49 Å and none at 7.97 Å", "energy_meV_per_magnetic_atom": -1.5}, {"order": "spins opposed in half of the Cr–Cr pairs at 4.97 Å, half at 5.23 Å, all at 5.49 Å and half at 7.97 Å", "energy_meV_per_magnetic_atom": -1.1}, {"order": "parallel spins", "energy_meV_per_magnetic_atom": 0}]}, "ground_state": {"method": "r²SCAN+U", "program": "dft", "energy_above_hull_meV_per_atom": 22}, "notes_on_the_results": {"notes": ["By their coarse meshes of k-points, the list's energies can be several meV off.", "Spins are opposed in all of the Cr–Cr pairs at 4.97 Å and in all at 5.23 Å. The spins form alternating (010) layers, 3.3 Å apart.", "This is the lowest state found from 11 collinear starts. The list's distances and energies, per Cr, are from rougher runs with fewer k-points, on the structure relaxed from parallel spins. With the full k-points, and relaxed only where that promised a gain, this state lies 1.5 meV per Cr below parallel spins. Relaxing this order promised next to no gain, so its structure is the one to which the parallel start relaxed. The order that is lowest in the list has no final run to set against this one, so the pattern of the opposed spins is in doubt. The list leaves out further states, from −0.3 up."]}}